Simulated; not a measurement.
{"formula": "NaCl", "space_group": "Fm-3m", "property": "sound speeds, the Debye temperature, and rough estimates of the thermal conductivity", "method": {"name": "Christoffel's equation for sound, starting from the crystal as relaxed in BLYP", "program": "dft", "run_in": "BLYP", "by_quantity": ["Debye temperature, longitudinal speed of sound, transverse speed of sound: BLYP, from the elastic constants"], "in_general": "The elastic constants, from strained cells in the ground state's own method, give the speeds and the Debye temperature. Cahill's model gives the conductivity of a glass, and Slack's formula a rough one for the crystal, with no scattering calculated and the anharmonicity guessed from Poisson's ratio. In our test on 51 measured crystals, with r²SCAN's elastic constants, Slack's was typically off by a factor of 2.6, either way. The ground state's own program gives the stresses. Our own scripts fit the elastic constants to them, and apply the published formulas."}, "values": {"longitudinal_sound_speed_of_a_polycrystal_in_km/s": 4.43, "shear_sound_speed_of_a_polycrystal_in_km/s": 2.57, "Debye_mean_of_the_sound_speeds_in_km/s": 2.85, "highest_sound_speed_in_any_direction_in_km/s": 4.52, "lowest_sound_speed_in_any_direction_in_km/s": 2.5, "acoustic_impedance_of_a_polycrystal_in_MRayl": 9.0, "Debye_temperature_from_the_elastic_constants_in_K": 295, "least_lattice_thermal_conductivity_at_300_K_by_Cahill's_model_in_W/(m_K)": 0.6, "lattice_thermal_conductivity_at_300_K_by_Slack's_formula_in_W/(m_K)": 6.6}, "structure": {"cell": {"a": 5.761}, "sites": [["Na", "4a", 0, 0, 0], ["Cl", "4b", 0.5, 0.5, 0.5]], "relaxed_in": "BLYP", "starting_structure": "a measured one from the Crystallography Open Database"}, "notes_on_the_results": {"notes": ["Sound, from the elastic constants by the DFT code's BLYP: in a polycrystal 4.43 km/s lengthwise and 2.57 in shear, from a bulk modulus of 21.9 GPa, a shear modulus of 13.4 GPa and a density of 2.03 g/cm³. Its acoustic impedance is 9.0 MRayl.", "The three waves' speeds in km/s are 4.52, 2.50 and 2.50 along a. Over all directions they range from 2.50 to 4.52.", "Debye temperature: 295 K, from a mean speed of 2.85 km/s, which is over the single crystal's directions and weights the slowest waves most.", "Cahill's model gives 0.60 W/(m K) at 300 K for the conductivity that its lattice would have as a glass, which is roughly the least that it could have.", "Slack's formula gives 6.6 W/(m K) at 300 K, for 2 atoms in the primitive cell and a Grüneisen parameter of 1.48, which is only guessed from Poisson's ratio, 0.25. No scattering of phonons was calculated."]}, "run_times": {"this_calculation": ["BLYP relaxation in a fixed cell for the elastic constants, 2 runs (2 atoms, 7×7×7 k-mesh, 1 step): 1 s each on 4 vCPUs (Intel Xeon)."]}}